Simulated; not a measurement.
{"formula": "Na2Cu2NpTe4", "space_group": "P-1", "property": "magnetic ordering temperature, exchange couplings and magnons", "method": {"name": "r²SCAN+rVV10 fit to collinear orders' energies, with a classical Monte Carlo", "program": "The DFT code and UppASD 6.0.2", "known_error": "Our tests had too few crystals with such spins to give its error."}, "notes": ["These values belong to the calculated collinear order, which may well not be the real one, and another order would have others.", "The couplings are from the energies of collinear orders, with the relaxed crystal held. 14 runs were made, in cells of up to 36 atoms. The k-meshes have 18 to 48 points.", "The Curie–Weiss temperature is much rougher than an ordering temperature, and can have the wrong sign where couplings compete.", "With the same couplings, quantum spins S would have mean-field and Curie–Weiss temperatures (S + 1)/S times as large as these classical ones.", "The remaining notes are on the crystal's structure and ground state.", "A partly filled 5f shell has several states in r²SCAN, and a calculation can end in one that is up to 0.1 eV per atom above the lowest, with another gap and another ranking of the magnetic orders. An order of the 5f electrons can distort a crystal far more here than it really does: in our tests it strained a cubic one by 3.5%.", "The ground state's moments on neptunium are the spins alone, without the orbital moments that spin–orbit coupling brings. The real moments on neptunium, and their order, may be quite different, or they may vanish.", "r²SCAN+rVV10 can choose the wrong magnetic order, or give one to a crystal that really has none."], "caution": "Some of these results are doubtful; see the notes after them.", "values": {"neel_temperature_K": null}, "structure": {"cell": {"a": 4.288, "b": 7.871, "c": 8.105, "alpha": 112.48, "beta": 95, "gamma": 101.51}, "sites": [["Na", "2i", 0.1704, 0.2712, 0.5522], ["Cu", "2i", 0.3689, 0.6357, 0.0068], ["Np", "1a", 0, 0, 0], ["Te", "2i", 0.1896, 0.4299, 0.201], ["Te", "2i", 0.4623, 0.0207, 0.7401]], "relaxed_in": "r²SCAN+rVV10", "starting_structure": "a calculated one from the Alexandria database"}, "ground_state": {"method": "r²SCAN+rVV10", "program": "dft", "energy_above_hull_meV_per_atom": 21, "magnetic_order": "antiferromagnetic"}, "notes_on_the_results": {"notes": ["Because of the f moments of Np, none of the figures below is given as a value.", "They are fitted to E = −Σ J e·e over pairs of unit vectors, so a positive J favours parallel spins. There are 5 couplings, out to 8.6 Å, which take in those of longer bonds. Of the couplings, 1 is too small to tell from none, and taken as none. The fit misses the energies by 0.90 meV per spin, where those energies span 58 meV per spin. So large a misfit could hide weak couplings that matter, so the results are rough. The spins are Np 3.1 μB, by the orders' net moments. Spin–orbit coupling is left out, and the functional describes the f moments of Np badly, so what follows may be far from the truth.", "The chief couplings in meV, each with the first atom's number of such neighbours and how their spins lie: Np–Np −22.4 (2 at 4.29 Å, opposed), −2.2 (2 at 7.87 Å, parallel), −6.1 (2 at 8.18 Å, opposed), −11.4 (2 at 8.58 Å, parallel).", "All of one atom's couplings add up to: Np +29.9 meV. In such a sum each counts as positive where it favours this order. In the model, parallel spins lie 57 meV per spin above this order, with the structure held.", "Cooled in UppASD, the model ends in a spiral or canted state, 7.4 meV per spin below this order. That gain is 33.2% of the cooled state's energy. In that state the Np–Np pairs at 4.29 Å that are opposed in this order have a mean cosine of −0.45, and the Np–Np pairs at 8.58 Å that are parallel in this order have a mean cosine of −0.60.", "In a classical Monte Carlo (UppASD) the cooled state orders at 55 K, against 172 K in mean field. That state isn't the collinear order that was calculated. In one direction its order has next to no stiffness, since its layers or chains are hardly coupled or since couplings cancel, and a lone layer or chain of such spins never quite orders. So the Monte Carlo's figure is only an estimate: the temperature at which the order spreads across the finite sample that was simulated, or across one of its layers. Whether and where the real crystal orders would depend on its anisotropy and on quantum fluctuations, which are left out. The Curie–Weiss temperature is −326 K for these classical spins.", "The remaining notes are on the crystal's structure and ground state.", "The crystal's relaxation began in space group C2/m with 9 atoms in the primitive cell, and didn't keep that symmetry.", "The ground state's band edges weren't searched for again with spin–orbit coupling, so its gap with that may be too wide.", "In r²SCAN+rVV10, a gap as narrow as this crystal's is often half the real one, or less."]}, "run_times": {"this_property": ["r²SCAN+rVV10 single point, 13 runs (spin-polarised): from 2.4 min (36 atoms, 18 k-points) to 16 min (36 atoms, 24 k-points) on 16 vCPUs, summing to 83 min.", "r²SCAN+rVV10 single point (36 atoms, 24 k-points, spin-polarised): 8.9 min on 32 vCPUs (AMD EPYC).", "UppASD, classical Heisenberg Monte Carlo temperature scan with the model's ground state (2 spins and 8 couplings per cell, supercells of some thousands of spins): 33 s on 16 vCPUs (Intel Xeon).", "Together these used 27 vCPU-hours."]}}